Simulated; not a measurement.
{"formula": "Ni2IrSi", "space_group": "P4/mmm", "property": "optical response and colour of a metal", "method": {"name": "r²SCAN", "program": "dft", "known_error": "In our tests on 21 metals, its reflectance near 633 nm missed the measured one by 4 percentage points in the median, but by 19 to 28 in copper, TiN and AuAl₂, and in an earlier test by 38 in VN."}, "notes": ["The spectrum is that of independent particles, without local fields or spin–orbit coupling. The free electrons' damping isn't calculated, but taken as 0.1 eV. The transitions between bands are smeared by 0.1 eV, and their lifetimes, which would smooth peaks and dips, are left out.", "A reflectance is a flat surface's at normal incidence, and the colour is that of its mirror reflection in daylight. They and ε are means over polarisations. The film is free-standing and has that mean ε, and the sunlight is AM1.5G. The sphere is far smaller than the wavelength, and a value for a range is a mean over photon energy.", "These are the figures of the magnetic order that is given, and can change much with that order. The plasma energy and colour can be far off if the moments are false.", "The lowest plasmon is taken as the first energy at which ε₁ rises through zero with an ε₂ under 2, or under 5 if that zero is sharp. The strongest peak of energy loss can lie far higher. Over 8 eV ε₁ often grazes zero, so the plasmon can be many eV wide, and another zero could have counted. Its energy hasn't been tested against measurement."], "caution": "The crystal's structure or ground state is in some doubt; see the notes after the results.", "values": {"unscreened_plasma_energy_of_free_electrons_eV": 3.33, "polarisation_of_plasmon_and_onset": "none, as they are those of the mean ε", "lowest_plasmon_eV": 20.13, "interband_onset_eV": null, "reflectance_percent": {"450 nm": 60, "550 nm": 64, "633 nm": 63, "650 nm": 63}, "permittivity_at_633_nm": {"ε1": -1.6, "ε2": 35}, "interband_ε2": {"0.5 eV": 57, "0.75 eV": 48, "1 eV": 52, "1.25 eV": 52, "1.5 eV": 38, "2 eV": 34, "3 eV": 16, "5 eV": 7.8}, "plasmonic_quality_−ε1/ε2_at_633_nm": 0.05, "colour_CIELAB": {"L*": 84, "a*": 0, "b*": 3, "C*": 3}, "sunlight_absorbed_by_an_opaque_piece_percent": 37, "daylight_through_a_10_nm_film_percent": 15, "width_of_hyperbolic_range_eV": 0.0, "absorption_of_a_small_sphere_in_water_um2_per_um3": {"400 to 700 nm": 12, "700 to 1350 nm": 3.0}, "mean_interband_ε2_from_800_to_2500_nm": 51}, "structure": {"cell": {"a": 3.541, "c": 3.721}, "sites": [["Ni", "2e", 0, 0.5, 0.5], ["Ir", "1a", 0, 0, 0], ["Si", "1c", 0.5, 0.5, 0]], "relaxed_in": "r²SCAN", "starting_structure": "a calculated one from the Alexandria database"}, "ground_state": {"method": "r²SCAN", "program": "dft", "energy_above_hull_meV_per_atom": 51, "magnetic_order": "ferromagnetic"}, "notes_on_the_results": {"notes": ["The mean ε₁ first rises through zero at 0.35 eV, but with an ε₂ of 53 that is too damped to count as a plasmon. The lowest zero that is sharp, or has little loss, is the plasmon at 20.13 eV.", "Up to 8 eV, the mean ε₂ of the transitions between bands has local peaks of 66 at 0.6 eV and 59 at 1.1 eV. It is already over 1 at 0.3 eV, the lowest energy that is looked at, so no onset is given. A clear window, in which it stays under 1 just above the plasmon, is looked for only where the plasmon lies under 5 eV.", "At 633 nm, by axis, ε is −5.3 + 35i across c and 5.6 + 35i along c. Depending on the polarisation, it reflects 65% across c and 60% along c, a contrast of 5 points.", "The absorption of a small sphere of it in water has no strong, clear peak between 0.5 and 5 eV, but rises to 57 μm² per μm³ by 5 eV. The sphere's plasmon needs ε₁ near −3.5 and a small ε₂.", "From 1.22 eV to 2.11 eV, ε₁ is negative for one polarisation and positive for another, and that is the widest of several such stretches. But to count as hyperbolic it has to be larger in size than ε₂ in both, and no such range is 0.05 eV wide. Within that stretch it comes nearest at 1.96 eV, where ε is −5.3 + 35i across c and 5.6 + 35i along c.", "The remaining notes are on the crystal's structure and ground state.", "Another structure of this formula, one from Alexandria in space group Fmmm, lies 32 meV per atom below the crystal.", "DFT often gives a metal weak moments that the real one lacks, so this one's may not be real."]}, "run_times": {"this_property": ["r²SCAN single point with independent-particle optics (4 atoms, 4,704 k-points, 2,352-point k-mesh for the optics, 62 bands, k·p interpolation between the k-points, spin-polarised): 2.8 min on 4 vCPUs (Intel Xeon)."]}}